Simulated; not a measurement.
{"material": "amorphous SiO₂/largely crystalline HfO₂ with an oxide layer of Pa, at 3.6×10¹⁴ cations/cm²", "family": "thinner and thicker dipole layers between amorphous silica and largely crystalline hafnia", "design": {"dopant": "Pa", "codopant": null, "share": 50, "cations": 4}, "added_cations_1e14_per_cm2": {"Pa": 3.63}, "method": "Learned potentials made this structure. NEP89 quenched the two films, and PET-MAD relaxed them, and then, with every mass set to 25 u, melted the middle of the stack at 5000 K, held it at 3200 K for 4.5 ps, cooled it to 1400 K in 9 ps and then to 100 K, and relaxed it. r²SCAN at 500 eV (PAW, Γ point, dipole correction) then relaxed it for up to 12 steps, towards 0.12 eV/Å. Atoms tagged 0 stayed where the potentials put them, and those tagged 2 moved as one body. The undoped stacks' and crystalline oxides' values were calculated beforehand in the DFT code, with the same PAW files. A threshold shift is the vacuum step of a blank, which is the same stack with a layer of HfO₂, less this stack's. The blank's layer has as many cations as this one. What HSE06 adds to the blank is taken from a blank with eight. No cell was tested for whether bonds still join the silica to the hafnia.", "check_against_measurements": "At this dose the method failed its check. With La, Al and Y, mean shifts from the blank were 0.165 V off, where predicting no shift gives 0.166, though the three came out in the measured order. From the stack with no layer, which wasn't the check's zero, they were 0.05 V off. The measured values were interpolated or scaled from other doses, and the other elements and quantities are unchecked at this one. No measured shift was compared for Pa.", "limits": "There is no silicon channel, gate metal or fixed charge, and the layer was put at the interface by hand. The potentials have no explicit long-range electrostatics. PET-MAD's energies favour large dipoles more than r²SCAN's do, so it probably exaggerates differences between layers. The slab's free faces can set its gap. The melt's height is fixed by an assumed volume for each oxide, which the added thickness mostly repeats.", "note": "This is one small glass. Its step scatters from glass to glass by 0.6 to 1.2 V, depending on the layer, so only the mean of many is a prediction. A state's shares are as the DFT code divides it among the atoms, and another division would give other shares.", "zero_of_the_shifts": "The blank only adds HfO₂ to HfO₂, which should shift nothing, yet its vacuum step lies 0.21 ± 0.05 V from that of the stack with no layer, for an unknown cause. So the zero of these shifts is unsure by about that much, and those from the blank were mostly more negative than the measured ones.", "threshold_shift_of_all_cells_V": {"mean": -0.233, "standard_error": 0.067, "cells": 126, "mean_from_the_stack_with_no_layer": -0.027}, "r2SCAN": {"vacuum_step_hafnia_less_silica_eV": -1.384, "slab_gap_eV": 2.987, "highest_filled_state_shares": {"Si": 0.0, "O": 0.94, "Hf": 0.04, "Pa": 0.02}, "lowest_empty_state_shares": {"Si": 0.0, "O": 0.12, "Hf": 0.02, "Pa": 0.87}, "threshold_shift_V": -0.16, "largest_force_left_eV_per_angstrom": 0.074, "dopants": {"Pa": {"effective_coordination_number": 5.96, "oxygen_bond_angstrom": 2.203, "share_of_its_oxygens_on_Si": 0.09, "share_of_its_oxygens_on_Hf": 0.77}}, "Si_O_Si_bridges": 44, "oxygens_on_one_Si": 8, "O_O_bonds": 0}, "structure_from_the_learned_potentials": {"cell_angstrom": [10.5, 10.5, 28.0], "elements": "Si O Si Si Si O O O O Si O O Si O O O O O Si O O Si O O Si Si O Si O Si O O O O Si O O Si O Si O O O Si Si O Si Si Si O Si O O O Si O O O O O O O O Si O O O O O Si O O O Hf Hf Hf Hf Hf Hf O Hf O Hf O O O O O Hf Hf O O O O Hf O O O Hf O O O O O Hf O O O O Hf Hf Hf Hf O O O O O O O O Hf O Hf O O O Hf O O O O Hf O O O O Hf O Hf O O Hf O O Pa O Pa O O O O O O Pa O Pa O", "tags": "11110110001110111110001100100110001001000111100100111100011001000011011112122121111121212221122221111212121121221211221111211221112211222222122211111111111111", "positions_angstrom": [[8.808, 8.608, 11.944], [3.004, 2.789, 15.006], [6.079, 7.64, 11.53], [2.34, 7.392, 9.45], [8.864, 7.868, 6.29], [10.374, 2.057, 11.824], [1.722, 6.342, 10.532], [5.533, 2.681, 6.627], [7.373, 4.471, 5.988], [2.384, 2.802, 8.843], [2.941, 9.935, 12.596], [9.212, 3.711, 10.189], [5.056, 4.911, 11.695], [10.433, 10.126, 8.518], [4.65, 10.141, 10.436], [8.822, 1.178, 9.757], [8.91, 8.383, 10.332], [3.357, 1.744, 9.568], [7.951, 7.484, 9.349], [9.747, 3.645, 5.339], [7.304, 3.575, 8.432], [9.928, 2.061, 5.719], [6.144, 6.1, 12.176], [9.5, 9.958, 12.5], [4.35, 5.27, 8.747], [6.373, 3.944, 7.138], [2.537, 8.747, 10.288], [0.784, 9.171, 7.506], [3.167, 4.187, 8.628], [2.0, 5.711, 12.029], [2.534, 2.197, 12.208], [6.188, 0.344, 5.609], [8.029, 0.079, 7.454], [1.421, 7.861, 8.192], [1.25, 2.884, 11.552], [2.064, 2.247, 7.38], [4.922, 0.519, 7.961], [6.228, 2.082, 11.791], [10.311, 8.581, 6.369], [8.949, 4.845, 6.12], [3.718, 6.763, 8.827], [1.084, 4.385, 12.129], [7.197, 8.504, 12.36], [8.543, 4.493, 8.982], [4.732, 0.938, 9.513], [1.906, 10.106, 6.823], [2.13, 1.106, 6.246], [9.058, 2.278, 10.918], [5.07, 1.144, 6.461], [5.334, 5.141, 7.479], [3.636, 9.278, 11.336], [4.574, 8.05, 11.85], [5.892, 1.823, 10.213], [8.156, 5.918, 9.616], [7.746, 10.481, 5.848], [3.649, 1.097, 5.663], [9.071, 6.394, 5.615], [5.191, 4.962, 10.088], [5.512, 3.48, 12.24], [9.815, 1.931, 7.348], [0.899, 1.515, 5.248], [8.06, 4.416, 14.811], [9.45, 4.824, 7.677], [9.256, 0.728, 8.287], [8.181, 7.773, 7.775], [7.981, 8.925, 5.409], [1.588, 6.636, 13.285], [7.82, 2.31, 11.924], [8.751, 1.072, 5.131], [9.997, 0.033, 14.007], [6.45, 7.744, 9.951], [1.224, 2.992, 9.911], [1.752, 6.284, 19.241], [6.996, 9.171, 22.44], [8.692, 7.388, 17.46], [8.746, 6.587, 21.341], [5.244, 1.335, 21.338], [3.571, 4.397, 18.812], [5.244, 6.584, 21.342], [7.05, 0.722, 16.74], [6.832, 4.816, 18.746], [3.115, 7.641, 16.844], [4.766, 3.472, 15.943], [5.3, 3.764, 19.402], [1.743, 10.466, 22.809], [5.294, 1.07, 19.241], [10.499, 5.178, 20.861], [0.063, 9.116, 14.664], [10.495, 9.174, 22.44], [1.744, 6.585, 21.345], [10.492, 10.427, 20.856], [1.643, 1.31, 19.201], [1.521, 3.848, 18.296], [3.493, 10.422, 20.854], [10.495, 3.921, 22.442], [6.996, 2.448, 21.05], [1.742, 2.772, 22.866], [6.253, 2.432, 14.911], [6.271, 0.527, 14.714], [2.188, 0.394, 16.718], [8.772, 6.327, 19.2], [8.746, 8.022, 22.868], [4.375, 0.389, 15.007], [5.244, 10.464, 22.811], [6.91, 10.484, 18.587], [10.496, 7.704, 21.05], [8.761, 7.139, 15.404], [5.301, 6.424, 19.161], [8.743, 10.464, 22.815], [5.042, 7.349, 17.32], [8.746, 1.336, 21.34], [3.495, 9.171, 22.439], [0.037, 0.063, 18.708], [1.745, 8.025, 22.869], [5.82, 7.746, 15.439], [4.984, 9.297, 17.999], [6.997, 10.421, 20.855], [3.494, 7.697, 21.053], [4.226, 5.167, 17.117], [10.19, 8.828, 17.707], [10.339, 3.561, 15.842], [10.433, 4.956, 18.731], [10.494, 2.455, 21.047], [2.839, 1.008, 13.771], [5.219, 4.986, 14.713], [6.996, 7.698, 21.051], [8.742, 5.213, 22.812], [10.494, 7.244, 14.302], [8.695, 0.786, 19.23], [10.131, 1.346, 17.177], [5.245, 2.772, 22.865], [3.491, 5.17, 20.859], [1.503, 7.689, 17.879], [6.534, 3.501, 17.129], [6.992, 5.172, 20.857], [3.494, 2.448, 21.051], [5.243, 5.213, 22.814], [3.494, 3.92, 22.442], [8.746, 2.772, 22.868], [1.742, 1.337, 21.337], [0.848, 0.967, 14.221], [5.245, 8.023, 22.865], [6.995, 3.919, 22.44], [1.745, 5.214, 22.821], [1.85, 9.294, 18.978], [6.896, 6.121, 14.718], [8.669, 0.755, 14.606], [1.419, 2.359, 16.512], [9.426, 7.308, 12.704], [8.782, 3.892, 18.292], [0.078, 6.291, 17.173], [5.836, 0.865, 12.755], [6.971, 6.14, 17.119], [3.568, 5.296, 12.136], [8.346, 2.745, 16.185], [3.654, 2.607, 17.57], [3.472, 0.254, 18.431], [7.431, 8.658, 18.163]]}, "structure_after_r2SCAN": {"cell_angstrom": [10.5, 10.5, 28.0], "elements": "Si O Si Si Si O O O O Si O O Si O O O O O Si O O Si O O Si Si O Si O Si O O O O Si O O Si O Si O O O Si Si O Si Si Si O Si O O O Si O O O O O O O O Si O O O O O Si O O O Hf Hf Hf Hf Hf Hf O Hf O Hf O O O O O Hf Hf O O O O Hf O O O Hf O O O O O Hf O O O O Hf Hf Hf Hf O O O O O O O O Hf O Hf O O O Hf O O O O Hf O O O O Hf O Hf O O Hf O O Pa O Pa O O O O O O Pa O Pa O", "tags": "11110110001110111110001100100110001001000111100100111100011001000011011112122121111121212221122221111212121121221211221111211221112211222222122211111111111111", "positions_angstrom": [[8.768, 8.592, 11.916], [2.877, 2.751, 14.949], [6.038, 7.622, 11.491], [2.33, 7.38, 9.445], [8.864, 7.868, 6.29], [10.34, 2.042, 11.809], [1.692, 6.336, 10.524], [5.533, 2.681, 6.627], [7.373, 4.471, 5.988], [2.384, 2.802, 8.843], [2.891, 9.92, 12.573], [9.211, 3.716, 10.184], [5.005, 4.882, 11.673], [10.433, 10.126, 8.518], [4.632, 10.131, 10.428], [8.801, 1.177, 9.751], [8.862, 8.403, 10.304], [3.347, 1.739, 9.572], [7.923, 7.479, 9.335], [9.747, 3.645, 5.339], [7.304, 3.575, 8.432], [9.928, 2.061, 5.719], [6.089, 6.08, 12.149], [9.418, 9.96, 12.474], [4.35, 5.27, 8.747], [6.373, 3.944, 7.138], [2.521, 8.737, 10.276], [0.784, 9.171, 7.506], [3.167, 4.187, 8.628], [1.949, 5.698, 12.019], [2.477, 2.148, 12.207], [6.188, 0.344, 5.609], [8.029, 0.079, 7.454], [1.421, 7.861, 8.192], [1.215, 2.863, 11.538], [2.064, 2.247, 7.38], [4.922, 0.519, 7.961], [6.204, 2.071, 11.766], [10.311, 8.581, 6.369], [8.949, 4.845, 6.12], [3.718, 6.763, 8.827], [1.05, 4.362, 12.124], [7.164, 8.452, 12.341], [8.541, 4.497, 8.98], [4.718, 0.93, 9.508], [1.906, 10.106, 6.823], [2.13, 1.106, 6.246], [9.031, 2.284, 10.905], [5.07, 1.144, 6.461], [5.334, 5.141, 7.479], [3.611, 9.274, 11.322], [4.546, 8.044, 11.84], [5.883, 1.817, 10.188], [8.141, 5.917, 9.618], [7.746, 10.481, 5.848], [3.649, 1.097, 5.663], [9.071, 6.394, 5.615], [5.19, 4.936, 10.076], [5.46, 3.454, 12.222], [9.815, 1.931, 7.348], [0.899, 1.515, 5.248], [7.87, 4.421, 14.884], [9.45, 4.824, 7.677], [9.256, 0.728, 8.287], [8.181, 7.773, 7.775], [7.981, 8.925, 5.409], [1.525, 6.601, 13.292], [7.788, 2.334, 11.904], [8.751, 1.072, 5.131], [9.882, 0.002, 13.991], [6.41, 7.723, 9.917], [1.212, 2.984, 9.9], [1.53, 6.298, 19.11], [6.791, 9.166, 22.314], [8.493, 7.39, 17.316], [8.541, 6.581, 21.215], [5.039, 1.33, 21.213], [3.371, 4.372, 18.717], [5.039, 6.579, 21.216], [6.912, 0.699, 16.678], [6.608, 4.82, 18.628], [2.95, 7.661, 16.759], [4.628, 3.443, 15.862], [5.094, 3.778, 19.328], [1.538, 10.46, 22.684], [5.088, 1.054, 19.118], [10.294, 5.173, 20.736], [-0.032, 9.079, 14.633], [10.29, 9.168, 22.315], [1.539, 6.58, 21.22], [10.286, 10.422, 20.731], [1.445, 1.298, 19.06], [1.304, 3.843, 18.216], [3.288, 10.417, 20.729], [10.29, 3.916, 22.317], [6.791, 2.443, 20.925], [1.537, 2.766, 22.74], [6.133, 2.381, 14.875], [6.158, 0.466, 14.656], [2.034, 0.413, 16.593], [8.586, 6.329, 19.058], [8.541, 8.017, 22.742], [4.274, 0.325, 14.961], [5.039, 10.458, 22.686], [6.697, 10.44, 18.502], [10.291, 7.698, 20.925], [8.582, 7.167, 15.262], [5.144, 6.436, 19.041], [8.538, 10.459, 22.69], [4.89, 7.368, 17.2], [8.541, 1.33, 21.214], [3.29, 9.166, 22.313], [-0.17, 0.052, 18.588], [1.54, 8.02, 22.743], [5.686, 7.771, 15.343], [4.803, 9.305, 17.908], [6.792, 10.416, 20.729], [3.289, 7.692, 20.928], [4.051, 5.147, 17.041], [9.974, 8.815, 17.613], [10.174, 3.499, 15.743], [10.23, 4.981, 18.607], [10.289, 2.45, 20.922], [2.705, 0.954, 13.78], [5.074, 4.978, 14.655], [6.791, 7.693, 20.926], [8.537, 5.208, 22.686], [10.41, 7.205, 14.29], [8.492, 0.764, 19.102], [9.967, 1.349, 17.065], [5.04, 2.766, 22.739], [3.286, 5.165, 20.733], [1.31, 7.689, 17.741], [6.342, 3.449, 17.095], [6.787, 5.167, 20.731], [3.289, 2.443, 20.926], [5.038, 5.207, 22.689], [3.288, 3.914, 22.316], [8.541, 2.767, 22.742], [1.537, 1.332, 21.211], [0.71, 0.95, 14.205], [5.04, 8.017, 22.74], [6.79, 3.914, 22.314], [1.54, 5.209, 22.696], [1.656, 9.28, 18.857], [6.739, 6.121, 14.604], [8.539, 0.689, 14.599], [1.268, 2.398, 16.464], [9.432, 7.302, 12.642], [8.604, 3.88, 18.156], [-0.094, 6.292, 17.004], [5.825, 0.825, 12.702], [6.776, 6.124, 16.968], [3.521, 5.282, 12.101], [8.175, 2.697, 16.171], [3.442, 2.591, 17.499], [3.274, 0.215, 18.329], [7.192, 8.61, 18.022]]}, "run_times": ["melt and quench of 2 cells with the learned potential PET-MAD, 64 runs (158 atoms): 2,570 to 5,644 s each on 4 vCPUs (AMD EPYC, Intel Xeon).", "r²SCAN relaxation, 128 runs (158 atoms): 248 to 4,506 s each on 16 vCPUs (AMD EPYC, Intel Xeon).", "HSE06 single point, 4 runs (158 atoms): 393 to 903 s each on 16 vCPUs (AMD EPYC, Intel Xeon)."]}